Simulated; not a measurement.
{"formula": "V4Rh2Pt3", "space_group": "C2/m", "property": "Bader charges", "method": {"name": "r²SCAN, with Bader's analysis of the density", "program": "our DFT code", "known_error": "In our tests on over 100 crystals, our DFT code's and VASP's mean charges of an element differed by 0.01 e in the median, and by about 0.3 e at most, in perchlorates, where our DFT code's match a calculation with all the electrons."}, "notes": ["Sites are numbered by element in the order of the structure's list, and are given only where an element's atoms differ by 0.05 e or more.", "A Bader charge is not an oxidation state: in a salt it's usually smaller, and in an alloy it also counts how the atoms share the space.", "Our own script averages the atoms' charges, and gives any maximum of the density on a bond between two like atoms of a non-metal or metalloid to those atoms.", "Electrons between the atoms, as in an electride, count as an atom's unless the density has a maximum there.", "The values leave out spin–orbit coupling.", "The remaining notes are on the crystal's structure and ground state.", "r²SCAN can give a metal moments that are too large, or that the real one lacks, and can choose the wrong order."], "structure": {"cell": {"a": 11.575, "b": 3.823, "c": 6.072, "beta": 107.95}, "sites": [["V", "4i", 0.2219, 0, 0.3142], ["V", "4i", 0.4501, 0, 0.68], ["Rh", "4i", 0.3324, 0, 0.9834], ["Pt", "2a", 0, 0, 0], ["Pt", "4i", 0.1135, 0, 0.6528]], "relaxed_in": "r²SCAN", "starting_structure": "a calculated one from the Alexandria database"}, "values": {"mean_charges_e": {"V": 1.11, "Rh": -0.52, "Pt": -1.13}, "charges_of_unlike_sites_e": {"Pt1": -1.02, "Pt2": -1.18}, "mean_basin_volumes_Å3": {"V": 10.1, "Rh": 15.5, "Pt": 18.9}}, "ground_state": {"method": "r²SCAN", "program": "our DFT code", "energy_above_hull_meV_per_atom": 111, "magnetic_order": "antiferromagnetic"}, "run_times": {"this_property": ["Our DFT code, r²SCAN single point with Bader charges (9 atoms, 864 k-points, spin-polarised): 1.9 min on 16 vCPUs (AMD EPYC)."]}}